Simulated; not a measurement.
{"formula": "Ag3CrF7", "space_group": "Cmmm", "property": "electric field gradients and quadrupole couplings", "method": {"name": "r²SCAN+U (U = 1 eV on Cr)", "program": "dft", "known_error": "In our tests on 74 crystals, none a known magnet or with a U, 83 quadrupole couplings lay typically 10% from the measured ones, but small ones can be far off, and in four salts with nearly degenerate d orbitals Fe's Mössbauer splittings were mostly 1.6 to 3 times too large."}, "notes": ["The gradients are for atoms at rest. Vzz is the tensor's principal value of largest size. A coupling is the size of eQVzz/h, for the isotope's tabulated quadrupole moment Q (Stone, IAEA, INDC(NDS)-0833, 2021). A site's number counts its element's sites in the structure's order.", "The gradients are those of the magnetic state, whose order, uneven filling of the orbitals or slight distortion can give a site a gradient or an asymmetry that the structure's symmetry forbids. Where it makes a site's atoms differ, the largest is given. An NQR line leaves out the hyperfine field of that order, which would split it.", "The remaining notes are on the crystal's structure and ground state.", "r²SCAN+U can choose the wrong magnetic order, or give one to a crystal that really has none."], "caution": "Some of these results are doubtful; see the notes after them.", "structure": {"cell": {"a": 7.428, "b": 10.723, "c": 3.857}, "sites": [["Ag", "2a", 0, 0, 0], ["Ag", "4f", 0.25, 0.25, 0.5], ["Cr", "2b", 0.5, 0, 0], ["F", "2c", 0.5, 0, 0.5], ["F", "4j", 0, 0.1434, 0.5], ["F", "8p", 0.1831, 0.3769, 0]], "relaxed_in": "r²SCAN+U (U = 1 eV on Cr)", "starting_structure": "a guess, made by putting other elements into another crystal's structure, and relaxing or resizing it with learned potentials"}, "values": {"sites": {"Ag1": {"Vzz_1e21_V_per_m2": -2.59, "asymmetry": 0.88}, "Ag2": {"Vzz_1e21_V_per_m2": 6.16, "asymmetry": 0.59}, "Cr": {"Vzz_1e21_V_per_m2": 4.68, "asymmetry": 0.04, "Vzz_axis": "along c (towards a neighbouring F)", "isotope": "53Cr", "quadrupole_coupling_size_MHz": 17.0, "highest_NQR_line_MHz": 8.49}, "F1": {"Vzz_1e21_V_per_m2": 13.3, "asymmetry": 0.07}, "F2": {"Vzz_1e21_V_per_m2": 6.42, "asymmetry": 0.72}, "F3": {"Vzz_1e21_V_per_m2": 6.81, "asymmetry": 0.6}}}, "ground_state": {"method": "r²SCAN+U", "program": "dft", "energy_above_hull_meV_per_atom": 0, "magnetic_order": "ferrimagnetic"}, "notes_on_the_results": {"notes": ["By Löwdin's projections, Cr's d orbitals hold 4.04 electrons, and dxy + dx²−y² − (dxz + dyz)/2 − dz² is +0.09, with z along the axis of Vzz. These counts move charge from anions to cations, so they compare only between sites with like neighbours, and to about 0.03 electron. A positive imbalance makes Vzz more positive, but uneven p orbitals, which aren't counted, often outweigh it.", "At Ag1, Ag2, F1, F2 and F3, a coarser mesh of k-points may change the gradient by up to a quarter, or by 0.04 × 10²¹ V/m² where it is small.", "Where the asymmetry is near 1, Vzz's sign and axis say little.", "The remaining notes are on the crystal's structure and ground state.", "The electrons with a U may settle in several states, and this is the lowest that a search found in this cell.", "The ground state's Fermi level lies about 0.4 eV below a gap of about 1.6 eV, with 1 hole between them for every 11 atoms.", "The crystal comes out as a metal with its U, which suits insulators: a U favours moments, and an order of charges or orbitals that would open a gap can be missed."]}, "run_times": {"this_property": ["r²SCAN+U single point with electric field gradients, 2 runs (11 atoms, spin-polarised): 18 s (600 k-points) and 82 s (1,300 k-points) on 16 vCPUs.", "r²SCAN+U single point (11 atoms, 600 k-points, spin-polarised): 75 s on 16 vCPUs (Intel Xeon).", "Together these used 47 vCPU-minutes."]}}